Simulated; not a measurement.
{"formula": "NiPtTaO6", "space_group": "P4_2nm", "property": "plasma frequency and Fermi velocity", "method": {"name": "r²SCAN+U (U = 2.4 eV on Ni)", "program": "The DFT code and BoltzTraP2 26.3.1", "known_error": "In our tests on 28 metals, its plasma frequencies missed the measured ones by 13% in the median and were mostly too high, most of all in the magnets Fe and FeSn, at 1.7 and 2.6 times the measured."}, "notes": ["BoltzTraP2 interpolated the bands from 256 irreducible k-points. The sums over the Fermi surface are at 300 K, without spin–orbit coupling. The plasma frequency is Drude's, unscreened. All electrons are taken to have one mean free path λ, which isn't calculated. Correlations that make electrons heavier are left out.", "These figures depend on the U, and this method can leave a real Mott insulator metallic.", "These are the figures of the magnetic order that is given, and can change much with that order.", "The remaining notes are on the crystal's structure and ground state.", "r²SCAN+U can choose the wrong magnetic order, or give one to a crystal that really has none."], "caution": "Some of these results are doubtful; see the notes after them.", "structure": {"cell": {"a": 4.648, "c": 9.18}, "sites": [["Ni", "2a", 0, 0, 0], ["Pt", "2a", 0, 0, 0.3341], ["Ta", "2a", 0, 0, 0.6715], ["O", "4c", 0.1909, 0.1909, 0.5028], ["O", "4c", 0.1956, 0.1956, 0.1711], ["O", "4c", 0.2032, 0.2032, 0.8279]], "relaxed_in": "r²SCAN+U (U = 2.4 eV on Ni)", "starting_structure": "a calculated one from the Alexandria database"}, "values": {"plasma_frequency_eV": 0.87, "rms_fermi_velocity_1e5_m_per_s": 1.08, "resistivity_times_mean_free_path_1e-16_ohm_m2": 76.0, "lowest_plasma_frequency_eV": 0.84, "highest_plasma_frequency_eV": 0.92, "resistivity_times_mean_free_path_along_best_axis_1e-16_ohm_m2": 64.8, "resistivity_times_mean_free_path_along_worst_axis_1e-16_ohm_m2": 83.2, "spin_polarisation_of_current_percent": -65}, "ground_state": {"method": "r²SCAN+U", "program": "dft", "energy_above_hull_meV_per_atom": 51, "magnetic_order": "ferromagnetic"}, "notes_on_the_results": {"notes": ["The plasma frequency is 0.84 eV in the ab plane and 0.92 along c, with a root mean square of 0.87.", "The resistivity times λ is 83.2 × 10⁻¹⁶ Ω m² in the ab plane and 64.8 along c, with a harmonic mean of 76.0.", "The mean plasma frequency is 0.36 eV for the majority spin and 0.79 eV for the minority spin, which add in squares. In these sums the two spins have 0.06 and 0.21 states per eV and atom, with root-mean-square velocities of 0.94 and 1.13 × 10⁵ m/s. With one relaxation time, the current's spin polarisation is 65%, in favour of the minority spin.", "In this method it has few carriers, whose number rests on a slight overlap of the bands, so these figures are only rough.", "The remaining notes are on the crystal's structure and ground state.", "The crystal comes out as a metal with its U, which suits insulators: a U favours moments, and an order of charges or orbitals that would open a gap can be missed.", "Spin–orbit coupling takes the ground state's density of states at the Fermi level from 0.30 to 0.39 per eV per atom."]}, "run_times": {"this_property": ["r²SCAN+U single point with band energies, 5 runs (18 atoms, 432 k-points, spin-polarised): from 29 s (bands at 50 k-points) to 87 s (bands at 320 k-points) on 16 vCPUs (AMD EPYC), summing to 4.8 min.", "BoltzTraP2, band interpolation and Boltzmann transport, 3 runs (18 atoms, 10 bands): from 5 s (50 irreducible k-points) to 6 s (256 irreducible k-points) on 4 vCPUs (AMD EPYC), summing to 17 s.", "Together these used 78 vCPU-minutes."]}}